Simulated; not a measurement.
{"formula": "TiO(SO4)·H2O", "space_group": "P2_12_12_1", "property": "spin–orbit splittings at the band edges", "method": {"name": "r²SCAN with spin–orbit coupling", "program": "dft", "known_error": "In our tests on 11 semiconductors with no atom heavier than tellurium, r²SCAN's split-off energies were typically 5% under the measured ones (in Carrier and Wei, arXiv:cond-mat/0403409), while its gaps are usually too narrow, and its spin splittings have had only one test against measurement (Sakano et al., arXiv:1205.3005)."}, "notes": ["The bands, and so the gap, were made self-consistent with spin–orbit coupling, with no atom moved.", "Coordinates of k are in the reciprocal axes of the conventional cell.", "The remaining notes are on the crystal's structure and ground state.", "In a wide-gap oxide of Ti, V, Nb, Ta, Mo or W, the gap in r²SCAN is typically 0 to 15% below the measured edge of absorption, by our tests."], "values": {"r²SCAN_gap_without_the_coupling_eV": 3.06, "r²SCAN_gap_with_the_coupling_eV": 3.05, "valence_top_at": "Γ", "conduction_bottom_at": "near k = (0, 0.33, 0)", "valence_spin_splitting_meV": 0, "valence_spin_splitting_coefficient_α_eV_Å": "under 0.05", "conduction_spin_splitting_meV": 6}, "structure": {"cell": {"a": 5.1, "b": 8.654, "c": 9.822}, "sites": [["Ti", "4a", 0.2437, 0.2114, 0.3794], ["H", "4a", 0.0727, 0.0752, 0.9502], ["H", "4a", 0.1143, 0.9274, 0.4689], ["S", "4a", 0.2334, 0.5847, 0.3241], ["O", "4a", 0.0342, 0.1374, 0.2108], ["O", "4a", 0.0399, 0.7321, 0.0212], ["O", "4a", 0.0728, 0.337, 0.738], ["O", "4a", 0.2193, 0.3876, 0.9685], ["O", "4a", 0.2348, 0.0226, 0.9256], ["O", "4a", 0.251, 0.5845, 0.7922]], "relaxed_in": "r²SCAN", "starting_structure": "a calculated one from the Materials Project"}, "ground_state": {"method": "r²SCAN", "program": "dft", "energy_above_hull_meV_per_atom": 0, "magnetic_order": "none"}, "notes_on_the_results": {"notes": ["Without the coupling, neither edge is a threefold level that lies clear of the other bands, so no split-off energy is given.", "Spins at the valence edge: the band's two branches lie within 1 meV of each other. Near Γ they have no splitting that is linear in k, or one with a coefficient under 0.05 eV Å.", "Spins at the conduction edge: the band's two branches lie 6.2 meV apart. The edge lies 0.121 Å⁻¹ from the zone-boundary point k = (0, 0.5, 0), where time reversal makes them meet, and 6.2 meV lower than the band there. That is more than the splitting, so the edge has been moved by something else, and no linear coefficient describes it. Close to that point the band's branches part by 2αk, with α of 0.09 eV Å along [0 1 0] and next to nothing across it, which doesn't count as the edge's."]}, "run_times": {"this_property": ["r²SCAN+SOC single point with band energies (40 atoms, 24 k-points, with a search for the band edges over many further k-points): 2.4 min on 16 vCPUs (AMD EPYC)."]}}